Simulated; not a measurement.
{"formula": "SrHo2S4", "space_group": "Pnma", "property": "effective masses", "method": {"name": "r²SCAN without spin–orbit coupling or phonons, as the bare bands' conductivity masses, averaged over each edge's carriers at 300 K", "program": "Our DFT code and BoltzTraP2 26.3.1", "known_error": "We have no test with 4f electrons in the core, and in our tests against HSE06 with spin–orbit coupling, r²SCAN's mean masses were 8% off for the electrons of 12 semiconductors and 13% off for the holes of nine, which were mostly too light."}, "notes": ["A carrier's mass is the harmonic mean over directions.", "The distance to the next band is the least at one k-point, among the states within 0.1 eV of the edge.", "Real 4f levels, which are left out, can lie within the gap, and then take the place of a band edge.", "The remaining notes are on the crystal's structure and ground state.", "Ho is calculated as trivalent, with its 4f electrons held in the core, so their moment and levels are left out. Its PAW file is pslibrary's, regenerated with an added f projector that was set by agreement with VASP.", "The gap in r²SCAN is usually too narrow, but the 4f levels that are left out, above all Pr's and Tb's, can really lie inside a wide gap, and make the real one narrower still."], "values": {"electron_mass_mₑ": 0.52, "electron_masses_by_direction_mₑ": {"along b": 0.3, "along c": 0.67, "along a": 1.1}, "electron_density_of_states_mass_mₑ": 0.59, "effective_density_of_conduction_states_at_300_K_per_cm3": 1.1e+19, "conduction_bottom_at": "Γ", "distance_to_the_next_conduction_band_eV": 0.29, "hole_mass_mₑ": 0.97, "hole_masses_by_direction_mₑ": {"along a": 0.5, "along c": 1.4, "along b": 2.5}, "hole_density_of_states_mass_mₑ": 1.4, "effective_density_of_valence_states_at_300_K_per_cm3": 4.2e+19, "valence_top_at": "Γ", "distance_to_the_next_valence_band_eV": 0.06}, "structure": {"cell": {"a": 11.998, "b": 3.967, "c": 14.274}, "sites": [["Sr", "4c", 0.2417, 0.25, 0.1624], ["Ho", "4c", 0.066, 0.25, 0.3896], ["Ho", "4c", 0.0817, 0.25, 0.8996], ["S", "4c", 0.0864, 0.25, 0.5777], ["S", "4c", 0.2936, 0.25, 0.8275], ["S", "4c", 0.3715, 0.25, 0.5275], ["S", "4c", 0.4757, 0.25, 0.2841]], "relaxed_in": "r²SCAN", "starting_structure": "a calculated one from the Materials Project"}, "ground_state": {"method": "r²SCAN", "program": "our DFT code", "energy_above_hull_meV_per_atom": 0, "magnetic_order_without_4f_moments": "none"}, "run_times": {"this_property": ["Our DFT code, r²SCAN single point with band energies, 6 runs (28 atoms, 12 k-points): from 18 s (bands at 28 k-points) to 97 s (bands at 320 k-points) on 16 vCPUs (AMD EPYC), summing to 5.6 min.", "Our DFT code, r²SCAN single point with band energies (28 atoms, 12 k-points, bands at 1 k-point): 21 s on 4 vCPUs (AMD EPYC).", "BoltzTraP2, band interpolation and Boltzmann transport (28 atoms, 11 bands, 409 irreducible k-points): 9 s on 4 vCPUs (AMD EPYC).", "Together these used 92 vCPU-minutes."]}}